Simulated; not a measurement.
{"formula": "Ti2Mn5FeB2", "space_group": "P4/mbm", "property": "magnetic ground state among collinear orders", "method": {"name": "r²SCAN", "program": "dft", "known_error": "On metals of V to Ni other than oxides and halides in our tests, it told rightly whether a magnet has a net moment or is an antiferromagnet in 82 of 96, made strong magnets' net moments 14% too large on average, and gave moments to 13 of 22 that have no magnetic order. Its competing phases and elements may have used any of our builds. Put on one zero, their energies agreed within 0.13 meV per atom in nine of ten, but about one magnetic run in fifty ended in another state."}, "notes": ["The moments are spins alone, and a site's is that within a sphere whose radius is about 0.4 of its atom's shortest bond.", "A label such as Mn1 counts that element's sites, in the structure's order.", "Moments that are too large can reverse the polarisation's sign, as they do in iron.", "r²SCAN puts the magnetic metals Cr, Fe and Co too low in energy beside many of their compounds, so one that has been made can seem unstable, most of all where that element is among its competing phases.", "In our tests r²SCAN made most magnetic metals' net moments too large, a few by over half. A weak moment can be several times too large, and even a large one may not be real."], "caution": "Some of these results are doubtful; see the notes after them.", "values": {"magnetic_order": "ferrimagnetic", "kind_of_order_is_decided_in_this_method": true, "net_moment_μB_per_formula_unit": 13.39, "magnetisation_T": 1.33, "site_moments_μB": {"Ti": -0.9, "Mn1": 2.22, "Mn2": 2.74, "Fe": 2.56, "B": -0.19}, "spin_polarisation_at_fermi_level_percent": -29, "list_of_orders": [{"order": "parallel spins on Mn1, Mn2 and Fe with Ti opposed", "energy_meV_per_magnetic_atom": 0}, {"order": "spins opposed in none of the Fe–Mn2 pairs at 2.49 Å and all of the Mn2–Mn2 pairs at 2.68 Å (2.6 μB on only 4/5 of the Mn)", "energy_meV_per_magnetic_atom": 98}, {"order": "spins opposed in half of the Fe–Mn2 pairs at 2.49 Å, half of the Mn1–Mn2 pairs at 2.57 Å and none of the Mn2–Mn2 pairs at 2.68 Å", "energy_meV_per_magnetic_atom": 117}, {"order": "spins opposed in all of the Fe–Mn2 pairs at 2.49 Å, none of the Mn1–Mn2 pairs at 2.57 Å and none of the Mn2–Mn2 pairs at 2.68 Å", "energy_meV_per_magnetic_atom": 134}]}, "structure": {"cell": {"a": 8.708, "c": 3.101}, "sites": [["Ti", "4g", 0.1722, 0.6722, 0], ["Mn", "2c", 0, 0.5, 0.5], ["Mn", "8j", 0.0694, 0.2131, 0.5], ["Fe", "2a", 0, 0, 0], ["B", "4g", 0.3785, 0.8785, 0]], "relaxed_in": "r²SCAN", "starting_structure": "a calculated one from the Alexandria database"}, "ground_state": {"method": "r²SCAN", "program": "dft", "energy_above_hull_meV_per_atom": 94}, "notes_on_the_results": {"notes": ["By their coarse meshes of k-points, the list's energies can be several meV off.", "The polarisation is averaged over about 0.1 eV, and is negative since it favours the minority spin.", "This is the lowest state found from 22 collinear starts. The list's distances and energies, per Mn or Fe atom, are from rougher runs with fewer k-points, on the structure relaxed from parallel spins. With the two compared states relaxed and with the full k-points, the best other state whose large spins aren't parallel lies 65 meV per Mn or Fe atom higher. The list leaves out further states, from +128 up.", "The best other state, which lay at +98 meV per Mn or Fe atom in the rougher runs, has relaxed into a structure that differs from the ground state's by a strain of up to 3.7% and shifts of up to 0.08 Å. A start with parallel spins that is relaxed from there reaches no clearly lower form."]}}